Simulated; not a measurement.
{"material": "amorphous Si₀.₉Al₀.₁O₁.₁₉N₀.₅₁ on GaN", "family": "amorphous insulators on GaN and silicon carbide", "design": {"channel": "GaN", "host": "Si", "guest": "Al", "share": 0.1, "nitrogen": 0.3}, "what": "one cell of amorphous Si₀.₉Al₀.₁O₁.₁₉N₀.₅₁", "formula": "Al5N23O53Si40", "method": "Quenched from the melt with the learned potential PET-MAD, which also gave the vibrations, and relaxed with its cell in r²SCAN (our DFT code). The gap with vibrations is from one snapshot, so its difference from the gap at rest is noisy. A gap is at Γ. It passes over one filled level for every 20 anions, and up to as many empty ones that are spread over fewer than ten atoms. The optical permittivity is from r²SCAN in VASP.", "check_against_measurements": {"summary": "Barriers for holes were compared with 18 photoemission values from three groups, mostly of simple oxides on GaN. A change of insulator within one group's values was 0.63 eV off, against 1.03 eV for predicting no change, but among the metal oxides alone it was hardly better than predicting no change. Barriers for electrons failed the same check (1.6 eV off, no better than no change), and oxynitrides, the interface's own dipole and the other properties are unchecked.", "properties": {"barrier for holes": {"bar": "missed, with an error in a change of 0.63 eV, where 0.5 was allowed and predicting no change gives 1.03", "least_change_taken_as_resolved": "0.65 eV"}}, "failed": {"barrier for electrons": "an error in a change of 1.63 eV, against a bar of 0.50 and 1.60 for predicting no change"}}, "known_limit": "Against 12 measured cases on GaN and SiC, ten of this method's conduction edges were within about 0.8 eV, as often high as low. MgO's was about 3 eV too low, and that of an oxide of Al and Ti 1.5 eV too high. So a change in the barrier for electrons between insulators was no better than predicting none.", "caveats": ["By our own rule, a cell is partly crystallised if its cations' strongest Bragg peak is over half a perfect crystal's. Glassy ones have 0.15 to 0.4 of it, and some lie between.", "The hybrid's gaps of these glasses can miss those of real films by about 2 eV either way. Silica's is 9.9 eV against a measured 8.9 (Afanas'ev and Stesmans, 2000), and MgO's barriers on GaN are 2.3 eV for holes and 0.1 for electrons, against a measured 1.2 and 2.8 (Supardan and colleagues, 2019)."], "quench_ps": 13.8, "partly_crystallised": false, "density_g_cm3": 2.423, "optical_permittivity_zz": 2.561, "gap_ev": {"r2scan": 4.375, "hse06": 5.374, "dielectric_dependent_pbe0": 7.438, "dielectric_dependent_pbe0_with_vibrations": 7.135}, "cations": {"Al": {"anions_around": 4.2, "median_bond_angstrom": 1.863}, "Si": {"anions_around": 4.025, "median_bond_angstrom": 1.659}}, "largest_force_left_ev_angstrom": 0.026, "structure_from_learned_potential": {"lattice_angstrom": [[11.851, 0.0, 0.0], [0.0, 11.851, 0.0], [0.0, 0.0, 11.851]], "sites_fractional": [["O", 0.618, 0.9302, 0.6902], ["Si", 0.2514, 0.4524, 0.4739], ["N", 0.8733, 0.3652, 0.2304], ["O", 0.1882, 0.3155, 0.9779], ["Si", 0.9169, 0.9598, 0.1958], ["O", 0.5334, 0.4491, 0.0344], ["Si", 0.8708, 0.2132, 0.9248], ["O", 0.3808, 0.9133, 0.9982], ["O", 0.9974, 0.0547, 0.1487], ["Al", 0.0622, 0.7494, 0.5133], ["O", 0.465, 0.2726, 0.8575], ["O", 0.6932, 0.7477, 0.5869], ["N", 0.1624, 0.5258, 0.3833], ["O", 0.1419, 0.5605, 0.929], ["O", 0.9837, 0.6781, 0.0442], ["N", 0.1406, 0.8127, 0.6303], ["O", 0.1574, 0.7702, 0.3816], ["O", 0.3498, 0.9624, 0.2029], ["Si", 0.8673, 0.9076, 0.4334], ["Si", 0.0915, 0.9468, 0.6036], ["O", 0.4657, 0.1135, 0.0861], ["O", 0.7657, 0.7125, 0.8539], ["N", 0.1334, 0.4146, 0.55], ["N", 0.8094, 0.1232, 0.668], ["N", 0.5155, 0.653, 0.4437], ["Si", 0.9584, 0.3885, 0.8498], ["Si", 0.8137, 0.9736, 0.9717], ["O", 0.9723, 0.2805, 0.6274], ["Si", 0.2637, 0.2136, 0.0243], ["Al", 0.6658, 0.7781, 0.9379], ["O", 0.0518, 0.2718, 0.1565], ["Si", 0.8416, 0.2563, 0.6751], ["N", 0.9843, 0.6199, 0.4985], ["Al", 0.0528, 0.151, 0.2414], ["Si", 0.9361, 0.324, 0.1043], ["O", 0.1265, 0.6557, 0.1993], ["N", 0.5697, 0.9347, 0.1337], ["Si", 0.5806, 0.4433, 0.1622], ["O", 0.3641, 0.7396, 0.6042], ["Si", 0.2749, 0.1314, 0.6141], ["O", 0.9859, 0.3021, 0.9583], ["N", 0.5677, 0.3013, 0.2089], ["O", 0.771, 0.9466, 0.5208], ["Si", 0.0063, 0.6213, 0.9233], ["O", 0.9142, 0.4624, 0.0671], ["Si", 0.6102, 0.8031, 0.1782], ["O", 0.6617, 0.1081, 0.2783], ["Si", 0.2755, 0.6031, 0.8789], ["O", 0.5063, 0.0499, 0.8511], ["Si", 0.884, 0.0306, 0.7387], ["Si", 0.3949, 0.2361, 0.4063], ["O", 0.2035, 0.021, 0.5831], ["O", 0.9203, 0.4118, 0.4448], ["O", 0.3372, 0.5307, 0.5457], ["N", 0.8488, 0.3047, 0.8126], ["Si", 0.6345, 0.6348, 0.5334], ["Si", 0.3886, 0.8225, 0.899], ["O", 0.1932, 0.2301, 0.6573], ["O", 0.7046, 0.4997, 0.1686], ["O", 0.2403, 0.6498, 0.7572], ["N", 0.895, 0.6138, 0.2485], ["O", 0.0182, 0.0139, 0.6967], ["O", 0.3051, 0.1374, 0.9197], ["Si", 0.5903, 0.9488, 0.8222], ["Si", 0.4525, 0.2237, 0.1676], ["O", 0.544, 0.5917, 0.6342], ["N", 0.0162, 0.906, 0.4736], ["N", 0.1569, 0.0262, 0.3114], ["Si", 0.8743, 0.7937, 0.8326], ["O", 0.3485, 0.6978, 0.9443], ["O", 0.3686, 0.1195, 0.7102], ["Si", 0.9944, 0.6982, 0.1813], ["Si", 0.044, 0.4966, 0.4698], ["Si", 0.4685, 0.6337, 0.3097], ["N", 0.7367, 0.5504, 0.473], ["O", 0.9338, 0.5199, 0.8691], ["O", 0.9918, 0.7182, 0.8277], ["N", 0.8752, 0.0763, 0.8871], ["O", 0.5315, 0.2406, 0.4208], ["O", 0.5072, 0.7356, 0.2306], ["O", 0.6586, 0.7313, 0.0742], ["Si", 0.8422, 0.496, 0.1817], ["Si", 0.0932, 0.8971, 0.3362], ["O", 0.8994, 0.868, 0.947], ["Si", 0.2612, 0.7694, 0.6909], ["Si", 0.4424, 0.9785, 0.1025], ["O", 0.7682, 0.3595, 0.6145], ["N", 0.7978, 0.9792, 0.1161], ["O", 0.502, 0.5148, 0.2509], ["Si", 0.7297, 0.8736, 0.63], ["O", 0.8296, 0.2366, 0.0536], ["N", 0.3673, 0.1775, 0.2774], ["N", 0.0016, 0.8413, 0.228], ["O", 0.3428, 0.1568, 0.5007], ["N", 0.3212, 0.4686, 0.8829], ["O", 0.5241, 0.8181, 0.8618], ["O", 0.6923, 0.864, 0.2733], ["N", 0.6902, 0.9314, 0.9164], ["Si", 0.8861, 0.301, 0.3509], ["Al", 0.8585, 0.636, 0.4034], ["Al", 0.4362, 0.3833, 0.9495], ["Si", 0.2728, 0.0683, 0.2401], ["N", 0.0914, 0.387, 0.7855], ["O", 0.8462, 0.7781, 0.4123], ["O", 0.3314, 0.6457, 0.3075], ["O", 0.372, 0.2962, 0.0729], ["N", 0.8428, 0.885, 0.7234], ["N", 0.7461, 0.3005, 0.3982], ["O", 0.3309, 0.3573, 0.4174], ["Si", 0.6347, 0.2372, 0.3281], ["Si", 0.4141, 0.1495, 0.8342], ["O", 0.9734, 0.2, 0.3594], ["O", 0.3134, 0.8537, 0.7893], ["Si", 0.1873, 0.4152, 0.8872], ["Si", 0.1971, 0.6461, 0.3138], ["Si", 0.6838, 0.9904, 0.2073], ["Si", 0.4313, 0.6282, 0.5599], ["Si", 0.7716, 0.4129, 0.4908], ["Si", 0.0968, 0.3247, 0.654], ["O", 0.2208, 0.132, 0.1239], ["O", 0.8674, 0.9903, 0.3238]]}, "structure_after_r2scan": {"lattice_angstrom": [[11.797, -0.023, -0.067], [-0.023, 11.718, -0.268], [-0.067, -0.268, 12.046]], "sites_fractional": [["O", 0.6215, 0.932, 0.6924], ["Si", 0.2498, 0.4515, 0.4775], ["N", 0.8744, 0.3676, 0.2279], ["O", 0.1892, 0.3192, 0.9816], ["Si", 0.9165, 0.9596, 0.1983], ["O", 0.5288, 0.4485, 0.047], ["Si", 0.866, 0.2188, 0.9178], ["O", 0.3803, 0.9137, 0.9933], ["O", 0.9999, 0.0484, 0.1472], ["Al", 0.0591, 0.7537, 0.5105], ["O", 0.4603, 0.2675, 0.8716], ["O", 0.6988, 0.7483, 0.5851], ["N", 0.163, 0.5251, 0.3875], ["O", 0.1443, 0.5662, 0.9277], ["O", 0.9847, 0.6805, 0.0473], ["N", 0.1394, 0.8144, 0.6297], ["O", 0.1542, 0.7703, 0.3838], ["O", 0.346, 0.958, 0.1952], ["Si", 0.8667, 0.912, 0.4338], ["Si", 0.0937, 0.9506, 0.6055], ["O", 0.4649, 0.1106, 0.0886], ["O", 0.7682, 0.7136, 0.8467], ["N", 0.1313, 0.4244, 0.5551], ["N", 0.8145, 0.1202, 0.6651], ["N", 0.5163, 0.6575, 0.4452], ["Si", 0.9587, 0.3898, 0.8479], ["Si", 0.8143, 0.9787, 0.9722], ["O", 0.9735, 0.2822, 0.6249], ["Si", 0.2571, 0.2149, 0.0338], ["Al", 0.6669, 0.7767, 0.9319], ["O", 0.0484, 0.2744, 0.1429], ["Si", 0.843, 0.2558, 0.6706], ["N", 0.9807, 0.6234, 0.4977], ["Al", 0.0619, 0.1563, 0.2253], ["Si", 0.9302, 0.3276, 0.0987], ["O", 0.1249, 0.6484, 0.2035], ["N", 0.5662, 0.9262, 0.1336], ["Si", 0.5761, 0.4404, 0.1723], ["O", 0.3636, 0.7415, 0.6064], ["Si", 0.2803, 0.1332, 0.6129], ["O", 0.9824, 0.3058, 0.9543], ["N", 0.5697, 0.2975, 0.2117], ["O", 0.7699, 0.9481, 0.5219], ["Si", 0.009, 0.6274, 0.9249], ["O", 0.8984, 0.4637, 0.0654], ["Si", 0.6096, 0.7935, 0.1705], ["O", 0.6582, 0.1018, 0.2787], ["Si", 0.2758, 0.6022, 0.8723], ["O", 0.4997, 0.0446, 0.8518], ["Si", 0.8881, 0.0325, 0.7395], ["Si", 0.399, 0.2316, 0.4125], ["O", 0.2052, 0.0231, 0.5789], ["O", 0.9233, 0.4116, 0.4427], ["O", 0.3422, 0.5303, 0.544], ["N", 0.8469, 0.3074, 0.8073], ["Si", 0.6367, 0.6349, 0.5309], ["Si", 0.3898, 0.8224, 0.893], ["O", 0.2002, 0.2398, 0.6429], ["O", 0.6981, 0.5027, 0.1837], ["O", 0.2396, 0.6461, 0.7526], ["N", 0.8942, 0.6157, 0.2489], ["O", 0.0242, 0.0193, 0.7015], ["O", 0.2987, 0.1328, 0.9309], ["Si", 0.5901, 0.9474, 0.8222], ["Si", 0.4511, 0.2212, 0.1731], ["O", 0.5477, 0.5945, 0.6299], ["N", 0.0164, 0.9113, 0.4755], ["N", 0.1601, 0.0238, 0.3132], ["Si", 0.8768, 0.796, 0.8296], ["O", 0.3518, 0.6983, 0.937], ["O", 0.3579, 0.1196, 0.7205], ["Si", 0.9944, 0.6966, 0.184], ["Si", 0.0437, 0.5002, 0.4716], ["Si", 0.4673, 0.6332, 0.3133], ["N", 0.7375, 0.5475, 0.4701], ["O", 0.9355, 0.5222, 0.8729], ["O", 0.996, 0.7208, 0.8307], ["N", 0.8728, 0.0788, 0.8848], ["O", 0.536, 0.2472, 0.4213], ["O", 0.514, 0.7224, 0.2283], ["O", 0.6537, 0.7243, 0.0614], ["Si", 0.8364, 0.4973, 0.1836], ["Si", 0.0929, 0.8991, 0.3397], ["O", 0.9008, 0.8728, 0.9447], ["Si", 0.2582, 0.7678, 0.6905], ["Si", 0.4411, 0.9749, 0.1009], ["O", 0.771, 0.3582, 0.6086], ["N", 0.7983, 0.9808, 0.116], ["O", 0.4933, 0.506, 0.2624], ["Si", 0.7334, 0.8769, 0.6295], ["O", 0.8225, 0.2413, 0.0444], ["N", 0.372, 0.1721, 0.2825], ["N", 0.0019, 0.8412, 0.2319], ["O", 0.3609, 0.1503, 0.5085], ["N", 0.322, 0.4668, 0.883], ["O", 0.5245, 0.8155, 0.8542], ["O", 0.6982, 0.8566, 0.2613], ["N", 0.6888, 0.933, 0.918], ["Si", 0.8911, 0.3015, 0.3429], ["Al", 0.8569, 0.6371, 0.402], ["Al", 0.4321, 0.3834, 0.9594], ["Si", 0.2736, 0.0642, 0.2439], ["N", 0.0926, 0.3836, 0.7872], ["O", 0.8455, 0.7806, 0.4101], ["O", 0.3304, 0.6503, 0.3111], ["O", 0.3672, 0.2954, 0.0854], ["N", 0.8476, 0.8854, 0.7221], ["N", 0.7528, 0.296, 0.393], ["O", 0.3225, 0.3465, 0.4255], ["Si", 0.6361, 0.2347, 0.3274], ["Si", 0.4058, 0.1443, 0.8441], ["O", 0.9854, 0.2058, 0.345], ["O", 0.3099, 0.8547, 0.7898], ["Si", 0.1891, 0.4125, 0.8891], ["Si", 0.1958, 0.6436, 0.3172], ["Si", 0.6831, 0.9843, 0.2033], ["Si", 0.4341, 0.6316, 0.5589], ["Si", 0.7756, 0.4103, 0.4884], ["Si", 0.0985, 0.3293, 0.6514], ["O", 0.2138, 0.1379, 0.136], ["O", 0.8681, 0.9923, 0.3261]]}, "run_times": ["r²SCAN and HSE06 on the channel's crystal in our DFT code (4 atoms): 11 s on 16 vCPUs (Intel Xeon).", "melt, quench and vibrations of the glass with PET-MAD, 6 runs (121 atoms): 1,968 to 2,342 s each on 4 vCPUs (AMD EPYC).", "r²SCAN relaxation of the glass in our DFT code, 6 runs (121 atoms): 79 to 375 s each on 16 vCPUs (AMD EPYC, Intel Xeon).", "levels of the glass in our DFT code, once with HSE06 and twice with dielectric-dependent PBE0, 6 runs (121 atoms): 205 to 461 s each on 16 vCPUs (AMD EPYC, Intel Xeon).", "melt and quench of the insulator on the channel with PET-MAD, 10 runs (305 atoms): 994 to 2,190 s each on 16 vCPUs (AMD EPYC, Intel Xeon).", "r²SCAN relaxation of the stack in our DFT code, 10 runs (395 atoms): 376 to 1,124 s each on 16 vCPUs (AMD EPYC, Intel Xeon)."]}